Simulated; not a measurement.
{"formula": "Ba2ZnPaO6", "space_group": "Fm-3m", "property": "relaxed structure and formation energy", "method": {"name": "r²SCAN", "program": "dft", "known_error": "On compounds of Pa to Cm in our tests, with or without rVV10, it missed over 50 measured formation enthalpies by 0.07 to 0.08 eV per atom and 147 volumes by 2.2% on average. Its competing phases and elements may have used any of our builds. Put on one zero, their energies agreed within 0.13 meV per atom in nine of ten, but about one magnetic run in fifty ended in another state."}, "notes": ["A learned potential took the relaxation's first steps, and DFT finished it. No distortion of lower symmetry was looked for, except any that an order of spins or orbitals brings, so the crystal may be unstable against one.", "The values with spin–orbit coupling rest on a further run, with no atom moved and the spins started along c. All the others leave it out. With Pa to Cm we haven't tested the coupling's effect on the formation energy against measurement, and it can differ much between functionals and between programs.", "The hull is built from a list of measured and predicted phases of these elements, in the same method. Most of those were relaxed by a learned potential and then loosely by DFT, which in a few left the potential's cell as it was.", "In our tests the cohesive energies of Th to Cm missed by up to 1 eV per atom.", "The states at the Fermi level are averaged over about 0.1 eV.", "The formation energy is relative to bcc Ba, hcp Zn, tetragonal Pa and O₂ molecules.", "Our list of phases has no other structure of this formula, so none was compared.", "Few compounds of Pa have been made, so a missing competing phase is likelier than usual.", "Protactinium has no stable isotope, so this crystal is radioactive.", "Without a U, r²SCAN can turn an insulating oxide or halide with moments into a metal.", "r²SCAN can give a metal moments that are too large, or that the real one lacks, and can choose the wrong order."], "caution": "Some of these results are doubtful; see the notes after them.", "structure": {"cell": {"a": 8.431}, "sites": [["Ba", "8c", 0.25, 0.25, 0.25], ["Zn", "4a", 0, 0, 0], ["Pa", "4b", 0.5, 0.5, 0.5], ["O", "24e", 0.2465, 0, 0]], "relaxed_in": "r²SCAN", "before_relaxation": {"source": "a calculated one from the Alexandria database", "space_group": "Fm-3m", "cell": {"a": 8.527}, "sites": [["Ba", "8c", 0.25, 0.25, 0.25], ["Zn", "4a", 0, 0, 0], ["Pa", "4b", 0.5, 0.5, 0.5], ["O", "24e", 0.2481, 0, 0]]}}, "values": {"formation_energy_eV_per_atom": -2.913, "energy_above_hull_meV_per_atom": 52, "cohesive_energy_eV_per_atom": 5.81, "band_gap_eV": 0.0, "states_at_fermi_level_per_eV_per_atom": 0.28, "unenhanced_sommerfeld_coefficient_mJ_per_K2_per_mol_of_atoms": 0.67, "density_g_per_cm3": 7.39, "volume_Å3_per_atom": 14.98, "magnetic_order": "ferromagnetic", "kind_of_order_is_decided_in_this_method": false, "net_moment_μB_per_formula_unit": 0.98, "formation_energy_with_spin_orbit_eV_per_atom": -2.941, "band_gap_with_spin_orbit_eV": 0.0, "states_at_fermi_level_with_spin_orbit_per_eV_per_atom": 0.37, "dimensions_of_bonding": 3, "is_polar": false, "nearest_neighbours_Å": {"Zn–O": 2.08, "Pa–O": 2.14, "Ba–O": 2.98}, "neighbours": {"Ba": "12 O at 2.98 Å [BaO₁₂ cuboctahedron]", "Zn": "6 O at 2.08 Å [ZnO₆ octahedron]", "Pa": "6 O at 2.14 Å [PaO₆ octahedron]", "O": "1 Zn at 2.08 Å, 1 Pa at 2.14 Å and 4 Ba at 2.98 Å"}, "shortest_distances_of_other_pairs_Å": {"Ba–Zn": 3.65, "Ba–Pa": 3.65}, "lowest_mixture_of_other_formulas": [{"formula": "Ba4Pa2O9", "space_group": "P2_1/c", "share_of_atoms": 0.375, "formation_energy_eV_per_atom": -3.489, "structure_is_by_analogy": true}, {"formula": "Ba2Pa2O7", "space_group": "Imma", "share_of_atoms": 0.275, "formation_energy_eV_per_atom": -3.695, "structure_is_by_analogy": true}, {"formula": "ZnO", "space_group": "P6_3mc", "share_of_atoms": 0.2, "formation_energy_eV_per_atom": -1.636, "structure_is_from": "the Materials Project"}, {"formula": "BaO2", "space_group": "I4/mmm", "share_of_atoms": 0.15, "formation_energy_eV_per_atom": -2.087, "structure_is_from": "the Materials Project"}], "energy_above_that_mixture_meV_per_atom": 52}, "notes_on_the_results": {"notes": ["Through its 12 O, Ba shares faces with 6 Ba, 4 Zn and 4 Pa, and corners with 12 Ba. Through its 6 O, Zn shares faces with 8 Ba, and corners with 6 Pa. Through its 6 O, Pa shares faces with 8 Ba, and corners with 6 Zn.", "The relaxed crystal is itself among the listed phases, one built by analogy with a form of Ba₂ZnUO₆.", "The magnetic order is undecided, since a rougher run with opposed spins, which are slight within the atomic spheres, ended near or below parallel spins and wasn't followed up.", "Its electrons could fill whole bands, but these overlap the next by at least 0.97 eV."]}, "run_times": {"relaxation_and_ground_state": ["The learned potential PET-MAD, first guess at the structure, which DFT may not use (10 atoms): 15 s on 4 vCPUs (Intel Xeon).", "r²SCAN single point, 7 runs: from 11 s (10 atoms, 6×6×6 k-mesh, light settings) to 49 s (20 atoms, 108 k-points, spin-polarised, light settings) on 4 vCPUs (Intel Xeon), summing to 2.4 min.", "r²SCAN single point (20 atoms, 108 k-points, spin-polarised, light settings): 13 s on 16 vCPUs (Intel Xeon).", "r²SCAN relaxation (10 atoms, 7×7×7 k-mesh, spin-polarised, 4 steps): 10 s on 16 vCPUs (Intel Xeon).", "r²SCAN single point with band energies, 2 runs (10 atoms, 9×9×9 k-mesh, spin-polarised): 10 s (bands at 68 k-points) and 12 s (bands at 37 k-points) on 16 vCPUs (AMD EPYC).", "r²SCAN single point with band energies (10 atoms, 9×9×9 k-mesh, bands at 11 k-points, spin-polarised): 30 s on 4 vCPUs (Intel Xeon).", "r²SCAN single point with density of states (10 atoms, 5×5×5 k-mesh, 10×10×10 k-mesh for the density of states, spin-polarised): 31 s on 4 vCPUs (Intel Xeon).", "r²SCAN+SOC single point with density of states (10 atoms, 5×5×5 k-mesh, 10×10×10 k-mesh for the density of states): 33 s on 16 vCPUs (Intel Xeon).", "Together these used 36 vCPU-minutes."]}}